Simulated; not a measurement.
{"formula": "Y5SbSe4", "space_group": "Immm", "property": "band gap", "method": {"name": "HSE06, without phonons or spin–orbit coupling, but for the values that name the coupling", "program": "dft", "known_error": "In our tests HSE06 closed several narrow gaps, of up to 0.3 eV, and an optical one of 0.75 eV. A zero can also be false where the real crystal has a lower symmetry."}, "notes": ["The calculation keeps the crystal's symmetry, so it could miss a gap that needs orbitals or charges to order, or atoms to pair."], "values": {"band_gap_eV": 0.0, "band_gap_with_spin_orbit_eV": 0.0}, "structure": {"cell": {"a": 4.132, "b": 5.846, "c": 20.55}, "sites": [["Y", "2a", 0, 0, 0], ["Y", "4i", 0, 0, 0.1996], ["Y", "4i", 0, 0, 0.394], ["Sb", "2d", 0.5, 0, 0.5], ["Se", "4j", 0.5, 0, 0.1009], ["Se", "4j", 0.5, 0, 0.2969]], "relaxed_in": "r²SCAN+rVV10", "starting_structure": "a calculated one from the Alexandria database"}, "ground_state": {"method": "r²SCAN+rVV10", "program": "dft", "energy_above_hull_meV_per_atom": 11, "band_gap_eV": 0.0, "band_gap_with_spin_orbit_eV": 0.0, "magnetic_order": "none"}, "notes_on_the_results": {"notes": ["When HSE06 is made self-consistent with spin–orbit coupling, there is still no gap."]}, "run_times": {"this_property": ["HSE06 single point with band energies (10 atoms, 64 k-points, bands at 10 k-points): 30 s on 16 vCPUs (AMD EPYC).", "r²SCAN+SOC single point with band energies (10 atoms, 120 k-points, with a search for the band edges over many further k-points): 39 s on 16 vCPUs (AMD EPYC).", "HSE06+SOC single point with band energies (10 atoms, 64 k-points, bands at 4 k-points): 2.2 min on 32 vCPUs (AMD EPYC).", "r²SCAN single point, 2 runs (10 atoms): 7 s (40 k-points) and 26 s (392 k-points) on 4 vCPUs (AMD EPYC).", "r²SCAN single point with band energies (10 atoms, 240 k-points, bands at 185 k-points): 17 s on 16 vCPUs (AMD EPYC).", "Together these used 97 vCPU-minutes."]}}